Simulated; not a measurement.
{"formula": "HfTiS6", "space_group": "Pm", "property": "Bader charges", "method": {"name": "r²SCAN+rVV10, with Bader's analysis of the density", "program": "our DFT code", "known_error": "In our tests on over 100 crystals, our DFT code's and VASP's mean charges of an element differed by 0.01 e in the median, and by about 0.3 e at most, in perchlorates, where our DFT code's match a calculation with all the electrons."}, "notes": ["Sites are numbered by element in the order of the structure's list, and are given only where an element's atoms differ by 0.05 e or more.", "A Bader charge is not an oxidation state: in a salt it's usually smaller, and in an alloy it also counts how the atoms share the space.", "Our own script averages the atoms' charges, and gives any maximum of the density on a bond between two like atoms of a non-metal or metalloid to those atoms.", "The values leave out spin–orbit coupling."], "caution": "The crystal's structure or ground state is in some doubt; see the notes after the results.", "structure": {"cell": {"a": 5.057, "b": 3.504, "c": 8.9, "beta": 97.42}, "sites": [["Hf", "1a", 0, 0, 0], ["Ti", "1b", 0.4307, 0.5, 0.693], ["S", "1a", 0.1906, 0, 0.5274], ["S", "1a", 0.4762, 0, 0.8937], ["S", "1a", 0.5918, 0, 0.525], ["S", "1b", 0.2493, 0.5, 0.1775], ["S", "1b", 0.8384, 0.5, 0.1812], ["S", "1b", 0.952, 0.5, 0.7899]], "relaxed_in": "r²SCAN+rVV10", "starting_structure": "a calculated one from the Open Quantum Materials Database"}, "values": {"mean_charges_e": {"Hf": 2.17, "Ti": 1.8, "S": -0.66}, "charges_of_unlike_sites_e": {"S1": -0.41, "S2": -1.05, "S3": -0.41, "S4": -0.52, "S5": -0.52, "S6": -1.06}, "mean_basin_volumes_Å3": {"Hf": 11.6, "Ti": 9.0, "S": 22.6}}, "ground_state": {"method": "r²SCAN+rVV10", "program": "our DFT code", "energy_above_hull_meV_per_atom": 11, "magnetic_order": "none"}, "notes_on_the_results": {"notes": ["The remaining notes are on the crystal's structure and ground state.", "At its size, the gap in r²SCAN+rVV10 is typically 20 to 40% too narrow, by our tests, and can be under half the real one."]}, "run_times": {"this_property": ["Our DFT code, r²SCAN+rVV10 single point with Bader charges (8 atoms, 252 k-points): 32 s on 4 vCPUs (AMD EPYC)."]}}